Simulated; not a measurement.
{"formula": "Ba6P3Br2Cl", "space_group": "P-3m1", "property": "electric field gradients and quadrupole couplings", "method": {"name": "r²SCAN+rVV10", "program": "dft", "known_error": "In our tests on 74 crystals, 83 quadrupole couplings of various elements lay typically 10% from the measured ones, and within 25% four times in five, though small ones can be far off."}, "notes": ["The gradients are for atoms at rest. Vzz is the tensor's principal value of largest size. A coupling is the size of eQVzz/h, for the isotope's tabulated quadrupole moment Q (Stone, IAEA, INDC(NDS)-0833, 2021). A site's number counts its element's sites in the structure's order.", "The remaining notes are on the crystal's structure and ground state.", "The gap in r²SCAN+rVV10 is typically 20 to 30% too narrow, by our tests."], "structure": {"cell": {"a": 4.666, "c": 23.004}, "sites": [["Ba", "2c", 0, 0, 0.2661], ["Ba", "2d", "1/3", "2/3", 0.073], ["Ba", "2d", "1/3", "2/3", 0.5881], ["P", "1a", 0, 0, 0], ["P", "2d", "1/3", "2/3", 0.339], ["Br", "2d", "1/3", "2/3", 0.8305], ["Cl", "1b", 0, 0, 0.5]], "relaxed_in": "r²SCAN+rVV10", "starting_structure": "a guess, made by putting other elements into another crystal's structure, and relaxing or resizing it with learned potentials"}, "values": {"sites": {"Ba1": {"Vzz_1e21_V_per_m2": 3.95, "asymmetry": 0.0, "isotope": "137Ba", "quadrupole_coupling_size_MHz": 22.6, "highest_NQR_line_MHz": 11.3}, "Ba2": {"Vzz_1e21_V_per_m2": 3.93, "asymmetry": 0.0, "isotope": "137Ba", "quadrupole_coupling_size_MHz": 22.4, "highest_NQR_line_MHz": 11.2}, "Ba3": {"Vzz_1e21_V_per_m2": 5.44, "asymmetry": 0.0, "isotope": "137Ba", "quadrupole_coupling_size_MHz": 31.1, "highest_NQR_line_MHz": 15.5}, "P1": {"Vzz_1e21_V_per_m2": 1.32, "asymmetry": 0.0}, "P2": {"Vzz_1e21_V_per_m2": 1.34, "asymmetry": 0.0}, "Br": {"Vzz_1e21_V_per_m2": -1.56, "asymmetry": 0.0, "isotope": "79Br", "quadrupole_coupling_size_MHz": 11.7, "highest_NQR_line_MHz": 5.83}, "Cl": {"Vzz_1e21_V_per_m2": -1.48, "asymmetry": 0.0, "Vzz_axis": "along c", "isotope": "35Cl", "quadrupole_coupling_size_MHz": 2.92, "highest_NQR_line_MHz": 1.46}}}, "ground_state": {"method": "r²SCAN+rVV10", "program": "dft", "energy_above_hull_meV_per_atom": 0, "magnetic_order": "none"}, "notes_on_the_results": {"notes": ["By Löwdin's projections, Cl's p orbital along the axis of Vzz holds 1.83 electrons, and the two across it 1.83 each on average. These counts move charge from anions to cations, so they compare only between sites with like neighbours, and to about 0.03 electron. In our tests an imbalance of under 0.2 electron followed the gradient poorly."]}, "run_times": {"this_property": ["r²SCAN+rVV10 single point with electric field gradients (12 atoms, 144 k-points): 23 s on 4 vCPUs (Intel Xeon).", "r²SCAN+rVV10 single point (12 atoms, 144 k-points): 31 s on 4 vCPUs (Intel Xeon).", "Together these used 3.6 vCPU-minutes."]}}